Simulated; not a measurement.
{"material": "Re on N-terminated diamond(001)", "family": "contacts to diamond", "design": {"semiconductor": "diamond", "face": "(001)", "contact": "Re", "termination": "N"}, "name": "Re on N-terminated diamond(001)", "semiconductor": "diamond", "semiconductor_face": "(001)", "contact": "Re", "contact_structure": "hcp", "contact_space_group": "P6_3/mmc", "spin": "none, so any magnetic order is left out", "terminating_element": "N", "segregated_element": null, "method": "Periodic cells of alternating semiconductor and contact, each with two interfaces and its own orientation of the contact, which takes the strain. The learned potential PET-MAD chose each cell's endings and arrangement. Our DFT code then relaxed all but the semiconductor's middle in r²SCAN (PAW, 480 eV). A barrier joins r²SCAN's Fermi level to the bulk's HSE06 band edges through the electrostatic potential in that middle, with spin–orbit coupling in the valence edge. It and the interface energy are means of the cell's two interfaces. The interface energy is against the bulk semiconductor and the strained contact, whose strain energy is the learned potential's, at the chemical potentials given, which are in the middle of any range that is left free, and against the pure element for any added atoms. That with no reservoir has each cell at the potentials that favour it least, of those that the two crystals allow. A relaxation has settled once its forces are under 0.12 eV/Å and the next step promises under 0.03 eV, or once they are under 0.35 eV/Å and two steps have gained under 0.03 eV.", "check_against_measurements": {"summary": "This method failed its comparison with measurements on such contacts. Against published hole barriers of 38 contacts on bare or terminated diamond, it was 0.62 eV off (root mean square), and 0.31 eV too high on average. The difference between two contacts or terminations was 0.66 eV off, which ties with the 0.67 eV of predicting none. Compounds and interface energies are unchecked. That comparison came before terminated faces were made to keep their order, and a rerun of most of those cases was no better. The calculated gap is 5.30 eV, against a measured 5.47 (as quoted by Baumann and Nemanich, Journal of Applied Physics 83, 2072, 1998). So these values are this method's, and aren't known to be a real contact's.", "properties": {}}, "notes": ["every interface is clean and at 0 K; the search lets the outer 3 to 4 Å of each crystal mix, which for a reactive metal can take up most or all of the contact, as that may be only 11 Å thick", "the search is short and can miss the lowest arrangement, and the barriers have no image lowering or band bending", "the k-mesh is shifted to leave out the zone's centre, so states at a band's very edge aren't sampled; a negative barrier means that the Fermi level lies in the band, and its size is rough", "VASP supplied the band edges' small steps from the k-mesh to the true extrema, and the spin–orbit shift", "each face has one terminating atom for each of its outer atoms, and the search favoured arrangements that keep that layer on it under the contact"], "electron_barrier_eV": 3.21, "hole_barrier_eV": 2.09, "hse06_band_gap_eV": 5.3, "interface_energy_J_per_m2": 3.61, "interface_energy_with_no_reservoir_J_per_m2": 3.61, "values_are": "means over the cells", "cells_without_a_result": 0, "barrier_standard_error_eV": 0.12, "barrier_standard_error_is": "from the 0.17 eV by which such a contact's cells usually scatter", "chemical_potentials_against_the_elements_eV": {"C": 0.0, "Re": 0.0}, "cells": [{"contact_face": "(10-11)", "contact_strains_percent": [4.1, -1.8], "area_angstrom2": 57.1, "formula": "C180N18Re56", "electron_barrier_eV": 3.21, "hole_barrier_eV": 2.09, "interface_energy_J_per_m2": 3.79, "k_mesh": [6, 4, 1], "largest_force_eV_per_angstrom": 0.348, "relaxation_settled": true, "thickest_mixed_layer_angstrom": 0.0, "contact_atoms": 56, "contact_atoms_over_3.6_angstrom_from_the_semiconductors": 40, "structure_from_the_learned_potential": {"lattice_angstrom": [[2.518, 5.035, 0.0], [-10.071, 2.518, 0.0], [-4.165, 1.351, 34.816]], "species": ["Re", "Re", "Re", "Re", "Re", "Re", "Re", "Re", "Re", "Re", "Re", "Re", "Re", "Re", "Re", "Re", "N", "N", "N", "N", "N", "N", "N", "N", "N", "C", "C", "C", "C", "C", "C", "C", "C", "C", "C", "C", "C", "C", "C", "C", "C", "C", "C", "C", "C", "C", "C", "C", "C", "C", "C", "C", "C", "C", "C", "C", "C", "C", "C", "C", "C", "C", "C", "C", "C", "C", "C", "C", "C", "C", "C", "C", "C", "C", "C", "C", "C", "C", "C", "C", "C", "C", "C", "C", "C", "C", "C", "C", "C", "C", "C", "C", "C", "C", "C", "C", "C", "C", "C", "C", "C", "C", "C", "C", "C", "C", "C", "C", "C", "C", "C", "C", "C", "C", "C", "C", "C", "C", "C", "C", "C", "C", "C", "C", "C", "C", "C", "C", "C", "C", "C", "C", "C", "C", "C", "C", "C", "C", "C", "C", "C", "C", "C", "C", "C", "C", "C", "C", "C", "C", "C", "C", "C", "C", "C", "C", "C", "C", "C", "C", "C", "C", "C", "C", "C", "C", "C", "C", "C", "C", "C", "C", "C", "C", "C", "C", "C", "C", "C", "C", "C", "C", "C", "C", "C", "C", "C", "C", "C", "C", "C", "C", "C", "C", "C", "C", "C", "C", "C", "C", "C", "C", "C", "C", "C", "N", "N", "N", "N", "N", "N", "N", "N", "N", "Re", "Re", "Re", "Re", "Re", "Re", "Re", "Re", "Re", "Re", "Re", "Re", "Re", "Re", "Re", "Re", "Re", "Re", "Re", "Re", "Re", "Re", "Re", "Re", "Re", "Re", "Re", "Re", "Re", "Re", "Re", "Re", "Re", "Re", "Re", "Re", "Re", "Re", "Re", "Re"], "cartesian_positions_angstrom": [[-7.89, 3.214, -12.962], [-6.626, 5.752, -12.95], [-2.856, 2.262, -12.78], [-1.398, 4.705, -12.771], [-5.48, 2.145, -12.722], [0.788, 2.946, -12.734], [-0.658, 0.449, -12.584], [-4.176, 4.663, -12.491], [-6.247, 3.904, -10.908], [-9.02, 3.79, -10.758], [-5.035, 6.5, -10.666], [-2.293, 6.142, -10.551], [-7.623, 6.344, -10.536], [-2.782, 3.623, -10.504], [-2.05, 1.136, -10.492], [-0.189, 3.817, -10.467], [-3.737, 6.28, -8.968], [-6.285, 6.342, -8.929], [-6.274, 3.808, -8.889], [1.223, 3.777, -8.837], [-3.722, 1.258, -8.835], [-3.798, 3.751, -8.81], [-1.314, 3.732, -8.804], [-8.823, 3.801, -8.784], [-1.23, 1.265, -8.734], [-6.275, 2.54, -8.079], [-6.289, 5.048, -8.066], [-3.784, 5.018, -8.043], [-8.807, 2.541, -8.024], [-3.774, 2.519, -7.99], [1.249, 2.515, -7.988], [-1.26, 5.03, -7.989], [1.266, 5.04, -7.966], [-1.259, 2.503, -7.951], [-7.539, 2.519, -7.147], [-5.038, 5.054, -7.148], [-5.04, 2.513, -7.129], [-7.543, 5.049, -7.128], [-2.524, 5.043, -7.121], [-7.542, 7.543, -7.1], [-0.003, 5.024, -7.088], [0.002, 2.524, -7.076], [-2.524, 2.514, -7.081], [-5.037, 3.785, -6.25], [-5.03, 6.301, -6.247], [-7.538, 3.78, -6.247], [-2.525, 3.781, -6.22], [-5.043, 1.262, -6.233], [-7.539, 6.291, -6.223], [0.002, 1.254, -6.213], [-2.525, 1.256, -6.206], [-0.001, 3.774, -6.202], [-6.289, 3.779, -5.352], [-3.778, 6.297, -5.346], [-6.285, 6.295, -5.342], [-3.784, 3.783, -5.338], [-8.803, 3.776, -5.342], [-1.264, 3.778, -5.328], [-3.784, 1.259, -5.332], [-1.259, 1.254, -5.326], [1.265, 3.774, -5.328], [-6.291, 5.036, -4.456], [-6.295, 2.522, -4.456], [-8.806, 2.515, -4.453], [-3.781, 2.518, -4.447], [-3.781, 5.042, -4.45], [-1.261, 2.517, -4.444], [-8.808, 5.033, -4.445], [1.26, 5.034, -4.442], [-1.262, 5.036, -4.445], [-7.553, 2.518, -3.561], [-7.553, 5.036, -3.561], [-5.036, 2.518, -3.561], [-5.036, 5.036, -3.561], [-2.518, 2.518, -3.561], [-2.518, 5.036, -3.561], [0.0, 0.0, -3.561], [0.0, 2.518, -3.561], [0.0, 5.036, -3.561], [-7.553, 3.777, -2.67], [-7.553, 6.294, -2.67], [-5.036, 3.777, -2.67], [-5.036, 6.294, -2.67], [-2.518, 3.777, -2.67], [-5.036, 1.259, -2.67], [0.0, 1.259, -2.67], [0.0, 3.777, -2.67], [-2.518, 1.259, -2.67], [-3.777, 6.294, -1.78], [-6.294, 3.777, -1.78], [-3.777, 1.259, -1.78], [-3.777, 3.777, -1.78], [-1.259, 1.259, -1.78], [-1.259, 3.777, -1.78], [-6.294, 6.294, -1.78], [-8.812, 3.777, -1.78], [1.259, 3.777, -1.78], [-6.294, 2.518, -0.89], [-6.294, 5.036, -0.89], [-3.777, 2.518, -0.89], [-3.777, 5.036, -0.89], [-1.259, 2.518, -0.89], [-1.259, 5.036, -0.89], [-8.812, 2.518, -0.89], [1.259, 2.518, -0.89], [1.259, 5.036, -0.89], [-2.518, 5.036, 0.0], [-5.036, 2.518, 0.0], [0.0, 5.036, 0.0], [-2.518, 2.518, 0.0], [0.0, 0.0, 0.0], [0.0, 2.518, 0.0], [-5.036, 5.036, 0.0], [-7.553, 2.518, 0.0], [-7.553, 5.036, 0.0], [-2.518, 6.294, 0.89], [-5.036, 3.777, 0.89], [-2.518, 1.259, 0.89], [-2.518, 3.777, 0.89], [0.0, 1.259, 0.89], [0.0, 3.777, 0.89], [-5.036, 6.294, 0.89], [-7.553, 3.777, 0.89], [-7.553, 6.294, 0.89], [-1.259, 3.777, 1.78], [-3.777, 1.259, 1.78], [1.259, 3.777, 1.78], [-1.259, 1.259, 1.78], [-6.294, 6.294, 1.78], [-8.812, 3.777, 1.78], [-3.777, 3.777, 1.78], [-3.777, 6.294, 1.78], [-6.294, 3.777, 1.78], [-1.259, 5.036, 2.67], [-3.777, 2.518, 2.67], [1.259, 5.036, 2.67], [-1.259, 2.518, 2.67], [-8.812, 2.518, 2.67], [1.259, 2.518, 2.67], [-3.777, 5.036, 2.67], [-6.294, 2.518, 2.67], [-6.294, 5.036, 2.67], [0.0, 2.518, 3.561], [0.0, 5.036, 3.561], [-7.553, 5.036, 3.561], [0.0, 0.0, 3.561], [-5.036, 5.036, 3.561], [-7.553, 2.518, 3.561], [-2.518, 2.518, 3.561], [-2.518, 5.036, 3.561], [-5.036, 2.518, 3.561], [-7.552, 6.294, 4.447], [0.001, 1.259, 4.446], [-0.005, 3.775, 4.444], [-7.553, 3.777, 4.449], [-2.517, 1.26, 4.444], [-5.033, 3.775, 4.448], [-2.519, 3.776, 4.445], [-2.517, 6.295, 4.449], [-5.034, 6.294, 4.452], [-8.808, 3.779, 5.334], [-1.261, 1.262, 5.331], [1.258, 3.779, 5.33], [-6.291, 6.294, 5.341], [-1.265, 3.782, 5.339], [-6.289, 3.775, 5.339], [-3.779, 1.261, 5.338], [-3.778, 3.773, 5.341], [-3.775, 6.293, 5.344], [-8.801, 5.036, 6.219], [1.26, 5.041, 6.217], [-8.801, 2.521, 6.223], [-1.264, 2.52, 6.22], [-6.287, 5.03, 6.23], [-1.27, 5.042, 6.232], [-6.288, 2.517, 6.235], [-3.79, 2.517, 6.235], [-3.784, 5.03, 6.237], [0.004, 2.523, 7.09], [-10.061, 2.528, 7.093], [-0.004, 5.044, 7.1], [-7.539, 5.034, 7.109], [-2.531, 2.522, 7.109], [-7.541, 2.52, 7.12], [-5.044, 2.51, 7.142], [-2.535, 5.028, 7.133], [-5.035, 5.032, 7.136], [-0.0, 3.776, 7.967], [-7.548, 6.304, 7.968], [0.002, 1.275, 7.979], [-2.523, 1.275, 7.991], [-7.546, 3.772, 8.008], [-2.527, 3.761, 8.022], [-5.026, 6.306, 8.021], [-5.043, 1.254, 8.037], [-5.035, 3.764, 8.035], [1.263, 3.801, 8.845], [-1.262, 1.261, 8.859], [-1.247, 3.779, 8.884], [-8.808, 3.792, 8.88], [-6.297, 6.307, 8.876], [-3.777, 1.232, 8.914], [-6.287, 3.794, 8.933], [-3.784, 3.769, 8.958], [-3.787, 6.276, 8.969], [1.237, 5.04, 9.626], [-1.243, 5.011, 9.678], [-8.753, 5.091, 9.699], [-6.281, 5.07, 9.69], [-8.858, 2.53, 9.721], [-1.22, 2.521, 9.732], [-3.796, 5.01, 9.782], [-3.783, 2.47, 9.819], [-6.326, 2.538, 9.862], [0.188, 2.495, 11.356], [2.046, 5.172, 11.396], [-7.292, 5.191, 11.39], [-2.447, 2.453, 11.433], [-7.778, 2.671, 11.444], [-5.036, 2.307, 11.56], [-1.06, 5.01, 11.655], [-3.831, 4.909, 11.802], [-5.911, 4.146, 13.381], [-1.894, 0.79, 13.488], [-0.809, 3.331, 13.633], [-4.606, 6.66, 13.618], [-8.688, 4.1, 13.658], [-7.229, 6.547, 13.672], [-3.461, 3.052, 13.844], [-2.2, 5.589, 13.86], [-5.551, 2.522, 15.599], [-0.431, 1.328, 15.635], [-4.302, 4.96, 15.601], [0.896, 3.848, 15.535], [-3.125, 1.22, 15.954], [-8.258, 2.39, 15.895], [-1.897, 3.732, 16.006], [-6.988, 4.86, 15.826], [-2.676, 5.744, 17.664], [-7.646, 7.031, 17.712], [-3.936, 3.193, 17.699], [-8.899, 4.548, 17.703], [-0.249, 4.45, 18.015], [-5.361, 5.611, 18.005], [-1.511, 1.899, 18.048], [-6.611, 3.126, 17.997], [-2.285, 3.912, 19.706], [-7.27, 5.296, 19.88], [-3.58, 1.39, 19.763], [-8.519, 2.735, 19.814], [0.117, 2.683, 20.111], [-5.082, 3.792, 20.176], [1.368, 5.122, 20.11], [-3.756, 6.31, 20.07]]}, "structure_relaxed_in_r2scan": {"lattice_angstrom": [[2.518, 5.035, 0.0], [-10.071, 2.518, 0.0], [-4.035, 1.301, 34.88]], "species": ["Re", "Re", "Re", "Re", "Re", "Re", "Re", "Re", "Re", "Re", "Re", "Re", "Re", "Re", "Re", "Re", "N", "N", "N", "N", "N", "N", "N", "N", "N", "C", "C", "C", "C", "C", "C", "C", "C", "C", "C", "C", "C", "C", "C", "C", "C", "C", "C", "C", "C", "C", "C", "C", "C", "C", "C", "C", "C", "C", "C", "C", "C", "C", "C", "C", "C", "C", "C", "C", "C", "C", "C", "C", "C", "C", "C", "C", "C", "C", "C", "C", "C", "C", "C", "C", "C", "C", "C", "C", "C", "C", "C", "C", "C", "C", "C", "C", "C", "C", "C", "C", "C", "C", "C", "C", "C", "C", "C", "C", "C", "C", "C", "C", "C", "C", "C", "C", "C", "C", "C", "C", "C", "C", "C", "C", "C", "C", "C", "C", "C", "C", "C", "C", "C", "C", "C", "C", "C", "C", "C", "C", "C", "C", "C", "C", "C", "C", "C", "C", "C", "C", "C", "C", "C", "C", "C", "C", "C", "C", "C", "C", "C", "C", "C", "C", "C", "C", "C", "C", "C", "C", "C", "C", "C", "C", "C", "C", "C", "C", "C", "C", "C", "C", "C", "C", "C", "C", "C", "C", "C", "C", "C", "C", "C", "C", "C", "C", "C", "C", "C", "C", "C", "C", "C", "C", "C", "C", "C", "C", "C", "N", "N", "N", "N", "N", "N", "N", "N", "N", "Re", "Re", "Re", "Re", "Re", "Re", "Re", "Re", "Re", "Re", "Re", "Re", "Re", "Re", "Re", "Re", "Re", "Re", "Re", "Re", "Re", "Re", "Re", "Re", "Re", "Re", "Re", "Re", "Re", "Re", "Re", "Re", "Re", "Re", "Re", "Re", "Re", "Re", "Re", "Re"], "cartesian_positions_angstrom": [[-7.949, 3.153, -12.947], [-6.688, 5.727, -13.03], [-2.864, 2.312, -12.745], [-1.417, 4.731, -12.767], [-5.459, 2.168, -12.781], [0.686, 2.806, -12.844], [-0.807, 0.285, -12.482], [-4.252, 4.75, -12.455], [-6.312, 3.88, -10.924], [-9.052, 3.764, -10.763], [-5.044, 6.433, -10.635], [-2.353, 6.238, -10.538], [-7.593, 6.238, -10.55], [-2.701, 3.718, -10.516], [-2.296, 1.176, -10.487], [-0.15, 3.77, -10.521], [-3.75, 6.298, -8.941], [-6.294, 6.313, -8.914], [-6.29, 3.792, -8.887], [1.223, 3.762, -8.866], [-3.72, 1.264, -8.845], [-3.808, 3.777, -8.811], [-1.315, 3.731, -8.84], [-8.799, 3.781, -8.789], [-1.219, 1.255, -8.789], [-6.286, 2.539, -8.068], [-6.29, 5.03, -8.051], [-3.784, 5.018, -8.029], [-8.808, 2.533, -8.018], [-3.77, 2.537, -8.001], [1.25, 2.501, -8.003], [-1.265, 5.027, -7.997], [1.261, 5.038, -7.996], [-1.26, 2.49, -7.985], [-7.543, 2.514, -7.142], [-5.036, 5.048, -7.137], [-5.039, 2.526, -7.136], [-7.549, 5.051, -7.133], [-2.521, 5.037, -7.12], [-7.55, 7.543, -7.113], [-0.003, 5.032, -7.112], [-0.002, 2.514, -7.103], [-2.521, 2.517, -7.101], [-5.043, 3.783, -6.241], [-5.033, 6.299, -6.242], [-7.547, 3.781, -6.25], [-2.518, 3.775, -6.218], [-5.037, 1.267, -6.244], [-7.548, 6.293, -6.227], [0.006, 1.252, -6.224], [-2.517, 1.261, -6.221], [-0.003, 3.774, -6.229], [-6.298, 3.775, -5.347], [-3.774, 6.298, -5.351], [-6.29, 6.297, -5.341], [-3.783, 3.783, -5.341], [-8.804, 3.777, -5.342], [-1.254, 3.782, -5.332], [-3.779, 1.26, -5.343], [-1.254, 1.253, -5.333], [1.256, 3.774, -5.34], [-6.293, 5.035, -4.455], [-6.295, 2.517, -4.453], [-8.809, 2.519, -4.452], [-3.779, 2.518, -4.453], [-3.778, 5.043, -4.454], [-1.261, 2.518, -4.45], [-8.81, 5.036, -4.45], [1.26, 5.03, -4.448], [-1.261, 5.041, -4.447], [-7.553, 2.518, -3.561], [-7.553, 5.036, -3.561], [-5.036, 2.518, -3.561], [-5.036, 5.036, -3.561], [-2.518, 2.518, -3.561], [-2.518, 5.036, -3.561], [0.0, 0.0, -3.561], [0.0, 2.518, -3.561], [0.0, 5.036, -3.561], [-7.553, 3.777, -2.67], [-7.553, 6.294, -2.67], [-5.036, 3.777, -2.67], [-5.036, 6.294, -2.67], [-2.518, 3.777, -2.67], [-5.036, 1.259, -2.67], [0.0, 1.259, -2.67], [0.0, 3.777, -2.67], [-2.518, 1.259, -2.67], [-3.777, 6.294, -1.78], [-6.294, 3.777, -1.78], [-3.777, 1.259, -1.78], [-3.777, 3.777, -1.78], [-1.259, 1.259, -1.78], [-1.259, 3.777, -1.78], [-6.294, 6.294, -1.78], [-8.812, 3.777, -1.78], [1.259, 3.777, -1.78], [-6.294, 2.518, -0.89], [-6.294, 5.036, -0.89], [-3.777, 2.518, -0.89], [-3.777, 5.036, -0.89], [-1.259, 2.518, -0.89], [-1.259, 5.036, -0.89], [-8.812, 2.518, -0.89], [1.259, 2.518, -0.89], [1.259, 5.036, -0.89], [-2.518, 5.036, 0.0], [-5.036, 2.518, 0.0], [0.0, 5.036, 0.0], [-2.518, 2.518, 0.0], [0.0, 0.0, 0.0], [0.0, 2.518, 0.0], [-5.036, 5.036, 0.0], [-7.553, 2.518, 0.0], [-7.553, 5.036, 0.0], [-2.518, 6.294, 0.89], [-5.036, 3.777, 0.89], [-2.518, 1.259, 0.89], [-2.518, 3.777, 0.89], [0.0, 1.259, 0.89], [0.0, 3.777, 0.89], [-5.036, 6.294, 0.89], [-7.553, 3.777, 0.89], [-7.553, 6.294, 0.89], [-1.259, 3.777, 1.78], [-3.777, 1.259, 1.78], [1.259, 3.777, 1.78], [-1.259, 1.259, 1.78], [-6.294, 6.294, 1.78], [-8.812, 3.777, 1.78], [-3.777, 3.777, 1.78], [-3.777, 6.294, 1.78], [-6.294, 3.777, 1.78], [-1.259, 5.036, 2.67], [-3.777, 2.518, 2.67], [1.259, 5.036, 2.67], [-1.259, 2.518, 2.67], [-8.812, 2.518, 2.67], [1.259, 2.518, 2.67], [-3.777, 5.036, 2.67], [-6.294, 2.518, 2.67], [-6.294, 5.036, 2.67], [0.0, 2.518, 3.561], [0.0, 5.036, 3.561], [-7.553, 5.036, 3.561], [0.0, 0.0, 3.561], [-5.036, 5.036, 3.561], [-7.553, 2.518, 3.561], [-2.518, 2.518, 3.561], [-2.518, 5.036, 3.561], [-5.036, 2.518, 3.561], [-7.552, 6.294, 4.452], [-0.001, 1.259, 4.451], [0.003, 3.777, 4.449], [-7.549, 3.776, 4.452], [-2.516, 1.259, 4.45], [-5.035, 3.776, 4.451], [-2.515, 3.777, 4.451], [-2.517, 6.294, 4.45], [-5.034, 6.294, 4.453], [-8.809, 3.777, 5.337], [-1.261, 1.266, 5.341], [1.261, 3.779, 5.34], [-6.291, 6.292, 5.343], [-1.258, 3.785, 5.34], [-6.29, 3.774, 5.345], [-3.779, 1.262, 5.338], [-3.777, 3.78, 5.341], [-3.774, 6.295, 5.344], [-8.81, 5.035, 6.224], [1.257, 5.042, 6.224], [-8.809, 2.518, 6.229], [-1.258, 2.527, 6.227], [-6.289, 5.031, 6.236], [-1.263, 5.043, 6.231], [-6.291, 2.516, 6.239], [-3.774, 2.519, 6.229], [-3.773, 5.036, 6.237], [0.003, 2.526, 7.113], [-10.069, 2.529, 7.112], [-0.004, 5.043, 7.115], [-7.551, 5.034, 7.117], [-2.521, 2.522, 7.121], [-7.548, 2.513, 7.128], [-5.031, 2.518, 7.131], [-2.521, 5.039, 7.137], [-5.027, 5.031, 7.133], [0.001, 3.781, 7.993], [-7.551, 6.302, 7.985], [0.005, 1.275, 8.004], [-2.52, 1.27, 8.004], [-7.546, 3.77, 8.016], [-2.525, 3.769, 8.02], [-5.036, 6.292, 8.023], [-5.038, 1.269, 8.031], [-5.032, 3.767, 8.03], [1.261, 3.81, 8.872], [-1.26, 1.258, 8.888], [-1.254, 3.796, 8.891], [-8.805, 3.792, 8.89], [-6.304, 6.28, 8.888], [-3.777, 1.246, 8.911], [-6.283, 3.797, 8.924], [-3.778, 3.788, 8.944], [-3.783, 6.278, 8.949], [1.218, 5.041, 9.681], [-1.267, 5.032, 9.68], [-8.754, 5.089, 9.73], [-6.264, 5.042, 9.7], [-8.864, 2.516, 9.734], [-1.22, 2.535, 9.756], [-3.775, 5.029, 9.776], [-3.774, 2.503, 9.804], [-6.319, 2.512, 9.831], [0.152, 2.527, 11.411], [2.299, 5.122, 11.376], [-7.367, 5.097, 11.406], [-2.476, 2.576, 11.441], [-7.715, 2.577, 11.428], [-5.024, 2.382, 11.526], [-1.019, 5.05, 11.654], [-3.758, 4.935, 11.814], [-5.819, 4.065, 13.346], [-1.712, 0.973, 13.373], [-0.687, 3.489, 13.733], [-4.612, 6.646, 13.671], [-8.655, 4.082, 13.657], [-7.208, 6.502, 13.636], [-3.383, 3.087, 13.92], [-2.123, 5.66, 13.838], [-5.513, 2.522, 15.626], [-0.358, 1.419, 15.652], [-4.232, 4.977, 15.649], [1.065, 3.933, 15.566], [-3.018, 1.157, 15.929], [-8.278, 2.38, 15.901], [-1.828, 3.698, 16.055], [-6.88, 4.789, 15.835], [-2.576, 5.743, 17.674], [-7.539, 7.049, 17.795], [-3.859, 3.174, 17.725], [-8.789, 4.567, 17.759], [-0.178, 4.422, 18.046], [-5.319, 5.549, 18.01], [-1.461, 1.854, 18.096], [-6.568, 3.065, 17.975], [-2.207, 3.901, 19.715], [-7.227, 5.326, 19.935], [-3.537, 1.407, 19.842], [-8.348, 2.7, 19.869], [0.197, 2.62, 20.121], [-5.101, 3.665, 20.203], [1.477, 5.075, 20.144], [-3.68, 6.178, 20.118]]}}, {"contact_face": "(0001)", "contact_strains_percent": [5.4, 4.3], "area_angstrom2": 50.7, "formula": "C144N16Re56", "electron_barrier_eV": 3.21, "hole_barrier_eV": 2.09, "interface_energy_J_per_m2": 3.44, "k_mesh": [6, 4, 1], "largest_force_eV_per_angstrom": 0.234, "relaxation_settled": true, "thickest_mixed_layer_angstrom": 0.0, "contact_atoms": 56, "contact_atoms_over_3.6_angstrom_from_the_semiconductors": 42, "structure_from_the_learned_potential": {"lattice_angstrom": [[-5.035, 0.0, 0.0], [-2.518, -10.071, 0.0], [1.418, -1.627, 35.41]], "species": ["Re", "Re", "Re", "Re", "Re", "Re", "Re", "Re", "Re", "Re", "Re", "Re", "Re", "Re", "N", "N", "N", "N", "N", "N", "N", "N", "C", "C", "C", "C", "C", "C", "C", "C", "C", "C", "C", "C", "C", "C", "C", "C", "C", "C", "C", "C", "C", "C", "C", "C", "C", "C", "C", "C", "C", "C", "C", "C", "C", "C", "C", "C", "C", "C", "C", "C", "C", "C", "C", "C", "C", "C", "C", "C", "C", "C", "C", "C", "C", "C", "C", "C", "C", "C", "C", "C", "C", "C", "C", "C", "C", "C", "C", "C", "C", "C", "C", "C", "C", "C", "C", "C", "C", "C", "C", "C", "C", "C", "C", "C", "C", "C", "C", "C", "C", "C", "C", "C", "C", "C", "C", "C", "C", "C", "C", "C", "C", "C", "C", "C", "C", "C", "C", "C", "C", "C", "C", "C", "C", "C", "C", "C", "C", "C", "C", "C", "C", "C", "C", "C", "C", "C", "C", "C", "C", "C", "C", "C", "C", "C", "C", "C", "C", "C", "C", "C", "C", "C", "C", "C", "N", "N", "N", "N", "N", "N", "N", "N", "Re", "Re", "Re", "Re", "Re", "Re", "Re", "Re", "Re", "Re", "Re", "Re", "Re", "Re", "Re", "Re", "Re", "Re", "Re", "Re", "Re", "Re", "Re", "Re", "Re", "Re", "Re", "Re", "Re", "Re", "Re", "Re", "Re", "Re", "Re", "Re", "Re", "Re", "Re", "Re", "Re", "Re"], "cartesian_positions_angstrom": [[-2.837, -5.235, -11.898], [-2.836, -2.315, -11.901], [-5.31, -3.777, -11.906], [-5.31, -9.552, -11.832], [-2.793, -8.069, -11.828], [-0.312, -0.871, -11.82], [-5.349, -6.682, -11.818], [-1.187, -2.417, -9.904], [-6.222, -5.138, -9.905], [-3.817, -6.45, -9.681], [-3.817, -1.118, -9.68], [-3.788, -3.782, -9.69], [-6.349, -8.435, -9.642], [-3.828, -9.212, -9.645], [-3.779, -5.073, -8.025], [-3.781, -2.492, -8.023], [-3.772, -7.626, -7.982], [-6.289, -10.013, -7.983], [-1.259, -2.502, -7.917], [-6.294, -5.056, -7.92], [-6.28, -7.526, -7.893], [-1.246, -0.028, -7.886], [-2.516, -5.052, -7.14], [-2.516, -2.51, -7.141], [-5.04, -5.055, -7.137], [-5.042, -2.514, -7.135], [-5.036, -7.561, -7.104], [-2.504, -7.555, -7.109], [-2.505, 0.002, -7.106], [0.002, 0.003, -7.107], [-2.531, -3.784, -6.244], [-5.02, -3.786, -6.242], [-2.531, -6.297, -6.22], [-5.018, -6.3, -6.219], [-2.515, -8.811, -6.213], [-5.021, -1.26, -6.228], [-5.033, -8.817, -6.206], [-2.532, -1.264, -6.226], [-1.26, -3.774, -5.36], [-3.774, -3.776, -5.345], [-6.292, -6.296, -5.34], [-3.771, -8.813, -5.328], [-6.293, -8.819, -5.327], [-1.259, -1.263, -5.347], [-3.774, -6.292, -5.328], [-3.776, -1.266, -5.336], [-6.295, -5.032, -4.456], [-1.258, -2.521, -4.455], [-1.258, -0.004, -4.449], [-6.295, -7.558, -4.448], [-3.778, -7.556, -4.443], [-3.776, -5.032, -4.449], [-3.776, -2.522, -4.45], [-6.295, -10.077, -4.444], [-5.036, -10.071, -3.561], [-5.036, -7.553, -3.561], [-5.036, -5.036, -3.561], [-2.518, -10.071, -3.561], [-2.518, -7.553, -3.561], [-2.518, -5.036, -3.561], [-2.518, -2.518, -3.561], [-5.036, -2.518, -3.561], [-5.036, -8.812, -2.67], [-5.036, -6.294, -2.67], [-5.036, -3.777, -2.67], [-2.518, -8.812, -2.67], [-2.518, -6.294, -2.67], [-2.518, -3.777, -2.67], [-2.518, -1.259, -2.67], [-5.036, -1.259, -2.67], [-1.259, -1.259, -1.78], [-3.777, -8.812, -1.78], [-3.777, -6.294, -1.78], [-3.777, -1.259, -1.78], [-6.294, -8.812, -1.78], [-6.294, -6.294, -1.78], [-1.259, -3.777, -1.78], [-3.777, -3.777, -1.78], [-3.777, -10.071, -0.89], [-3.777, -7.553, -0.89], [-3.777, -5.036, -0.89], [-3.777, 0.0, -0.89], [-6.294, -7.553, -0.89], [-6.294, -5.036, -0.89], [-1.259, -2.518, -0.89], [-3.777, -2.518, -0.89], [-5.036, -2.518, 0.0], [-2.518, -10.071, 0.0], [-2.518, -7.553, 0.0], [-2.518, -2.518, 0.0], [-5.036, -10.071, 0.0], [-5.036, -7.553, 0.0], [-5.036, -5.036, 0.0], [-2.518, -5.036, 0.0], [-5.036, -1.259, 0.89], [-2.518, -8.812, 0.89], [-2.518, -6.294, 0.89], [-2.518, -1.259, 0.89], [-5.036, -8.812, 0.89], [-5.036, -6.294, 0.89], [-5.036, -3.777, 0.89], [-2.518, -3.777, 0.89], [-3.777, -3.777, 1.78], [-3.777, -1.259, 1.78], [-6.294, -8.812, 1.78], [-1.259, -3.777, 1.78], [-1.259, -1.259, 1.78], [-3.777, -8.812, 1.78], [-3.777, -6.294, 1.78], [-6.294, -6.294, 1.78], [-3.777, -2.518, 2.67], [-6.294, -10.071, 2.67], [-6.294, -7.553, 2.67], [-1.259, -2.518, 2.67], [-3.777, -10.071, 2.67], [-3.777, -7.553, 2.67], [-3.777, -5.036, 2.67], [-1.259, -5.036, 2.67], [-2.518, -5.036, 3.561], [-2.518, -2.518, 3.561], [-5.036, -10.071, 3.561], [-5.036, -5.036, 3.561], [-5.036, -2.518, 3.561], [-2.518, -10.071, 3.561], [-2.518, -7.553, 3.561], [-5.036, -7.553, 3.561], [-2.522, -8.813, 4.448], [-5.04, -8.813, 4.446], [-2.521, -6.293, 4.446], [-5.043, -6.294, 4.449], [-2.521, -1.261, 4.452], [-2.519, -3.775, 4.453], [-5.031, -1.258, 4.452], [-5.037, -3.774, 4.452], [-3.781, -6.293, 5.335], [-6.298, -8.814, 5.334], [-3.782, -8.818, 5.335], [-3.776, -1.262, 5.341], [-3.779, -3.778, 5.341], [-1.258, -1.264, 5.345], [-6.301, -6.295, 5.339], [-1.26, -3.78, 5.348], [-3.78, -10.073, 6.234], [-3.781, -5.036, 6.228], [-3.781, -7.555, 6.217], [-6.298, -10.076, 6.224], [-6.303, -7.555, 6.22], [-6.298, -5.039, 6.236], [-3.772, -2.517, 6.234], [-1.256, -2.522, 6.247], [-2.534, -0.008, 7.114], [-2.524, -7.557, 7.102], [-5.042, -7.56, 7.098], [-2.535, -5.04, 7.118], [-7.545, -10.073, 7.117], [-5.026, -5.048, 7.122], [-2.527, -2.528, 7.132], [-5.018, -2.52, 7.131], [-5.03, -8.815, 7.996], [-5.041, -6.311, 8.005], [-2.524, -8.808, 8.003], [-2.513, -6.302, 8.001], [-2.512, -1.258, 8.028], [-2.514, -3.791, 8.033], [-5.041, -1.254, 8.031], [-5.039, -3.791, 8.03], [-3.785, -8.842, 8.78], [-6.302, -6.268, 8.784], [-1.258, -3.788, 8.813], [-1.259, -1.252, 8.812], [-6.292, -8.753, 8.875], [-3.775, -6.362, 8.88], [-3.776, -1.235, 8.914], [-3.776, -3.812, 8.918], [-3.726, -7.942, 10.533], [-6.237, -7.174, 10.535], [-3.769, -2.522, 10.586], [-6.254, -9.934, 10.573], [-3.74, -5.184, 10.577], [-1.33, -3.879, 10.798], [-1.334, -1.161, 10.797], [-2.203, -5.422, 12.714], [-4.721, -9.682, 12.711], [-2.244, -8.292, 12.72], [-4.762, -6.808, 12.727], [-4.719, -1.056, 12.79], [-4.719, -3.977, 12.795], [-2.247, -2.519, 12.801], [-6.431, -6.864, 14.897], [-3.889, -5.399, 14.928], [-1.414, -3.985, 14.918], [-6.41, -9.705, 14.922], [-3.912, -8.241, 14.895], [-3.928, -2.517, 14.969], [-1.413, -1.05, 14.913], [-4.754, -6.838, 17.068], [-2.228, -5.406, 17.091], [-4.754, -3.967, 17.071], [-4.75, -9.704, 17.078], [-2.24, -8.273, 17.071], [-2.23, -2.515, 17.074], [-4.758, -1.064, 17.071], [-6.413, -6.852, 19.234], [-3.906, -5.4, 19.233], [-1.382, -3.948, 19.235], [-6.414, -9.715, 19.234], [-3.904, -8.283, 19.227], [-3.908, -2.51, 19.216], [-1.381, -1.078, 19.237], [-4.725, -6.867, 21.392], [-2.208, -5.399, 21.337], [-4.721, -3.933, 21.388], [-4.742, -9.745, 21.41], [-2.244, -8.283, 21.381], [-2.247, -2.517, 21.378], [-4.742, -1.052, 21.41]]}, "structure_relaxed_in_r2scan": {"lattice_angstrom": [[-5.035, 0.0, 0.0], [-2.518, -10.071, 0.0], [1.368, -1.651, 35.37]], "species": ["Re", "Re", "Re", "Re", "Re", "Re", "Re", "Re", "Re", "Re", "Re", "Re", "Re", "Re", "N", "N", "N", "N", "N", "N", "N", "N", "C", "C", "C", "C", "C", "C", "C", "C", "C", "C", "C", "C", "C", "C", "C", "C", "C", "C", "C", "C", "C", "C", "C", "C", "C", "C", "C", "C", "C", "C", "C", "C", "C", "C", "C", "C", "C", "C", "C", "C", "C", "C", "C", "C", "C", "C", "C", "C", "C", "C", "C", "C", "C", "C", "C", "C", "C", "C", "C", "C", "C", "C", "C", "C", "C", "C", "C", "C", "C", "C", "C", "C", "C", "C", "C", "C", "C", "C", "C", "C", "C", "C", "C", "C", "C", "C", "C", "C", "C", "C", "C", "C", "C", "C", "C", "C", "C", "C", "C", "C", "C", "C", "C", "C", "C", "C", "C", "C", "C", "C", "C", "C", "C", "C", "C", "C", "C", "C", "C", "C", "C", "C", "C", "C", "C", "C", "C", "C", "C", "C", "C", "C", "C", "C", "C", "C", "C", "C", "C", "C", "C", "C", "C", "C", "N", "N", "N", "N", "N", "N", "N", "N", "Re", "Re", "Re", "Re", "Re", "Re", "Re", "Re", "Re", "Re", "Re", "Re", "Re", "Re", "Re", "Re", "Re", "Re", "Re", "Re", "Re", "Re", "Re", "Re", "Re", "Re", "Re", "Re", "Re", "Re", "Re", "Re", "Re", "Re", "Re", "Re", "Re", "Re", "Re", "Re", "Re", "Re"], "cartesian_positions_angstrom": [[-2.761, -5.201, -11.918], [-2.742, -2.323, -11.92], [-5.264, -3.77, -11.968], [-5.248, -9.6, -11.86], [-2.75, -7.996, -11.852], [-0.254, -0.862, -11.746], [-5.316, -6.676, -11.758], [-1.183, -2.448, -9.89], [-6.224, -5.069, -9.894], [-3.77, -6.348, -9.659], [-3.747, -1.201, -9.65], [-3.75, -3.773, -9.678], [-6.383, -8.66, -9.652], [-3.864, -8.969, -9.646], [-3.781, -5.048, -7.998], [-3.778, -2.5, -7.994], [-3.788, -7.587, -7.997], [-6.304, -10.033, -7.991], [-1.254, -2.522, -7.903], [-6.291, -5.026, -7.907], [-6.293, -7.524, -7.941], [-1.256, -0.034, -7.94], [-2.504, -5.042, -7.125], [-2.502, -2.514, -7.122], [-5.047, -5.031, -7.122], [-5.046, -2.52, -7.119], [-5.055, -7.543, -7.131], [-2.506, -7.564, -7.128], [-2.504, 0.012, -7.125], [-0.02, -0.008, -7.128], [-2.528, -3.778, -6.228], [-5.023, -3.776, -6.225], [-2.524, -6.3, -6.23], [-5.029, -6.291, -6.228], [-2.519, -8.816, -6.23], [-5.027, -1.261, -6.227], [-5.038, -8.806, -6.231], [-2.526, -1.254, -6.23], [-1.259, -3.778, -5.344], [-3.775, -3.776, -5.334], [-6.294, -6.298, -5.342], [-3.778, -8.809, -5.342], [-6.294, -8.812, -5.342], [-1.26, -1.257, -5.343], [-3.776, -6.296, -5.338], [-3.776, -1.254, -5.336], [-6.294, -5.036, -4.451], [-1.259, -2.518, -4.452], [-1.26, 0.002, -4.451], [-6.296, -7.555, -4.449], [-3.775, -7.553, -4.449], [-3.776, -5.035, -4.446], [-3.776, -2.516, -4.447], [-6.293, -10.068, -4.447], [-5.036, -10.071, -3.561], [-5.036, -7.553, -3.561], [-5.036, -5.036, -3.561], [-2.518, -10.071, -3.561], [-2.518, -7.553, -3.561], [-2.518, -5.036, -3.561], [-2.518, -2.518, -3.561], [-5.036, -2.518, -3.561], [-5.036, -8.812, -2.67], [-5.036, -6.294, -2.67], [-5.036, -3.777, -2.67], [-2.518, -8.812, -2.67], [-2.518, -6.294, -2.67], [-2.518, -3.777, -2.67], [-2.518, -1.259, -2.67], [-5.036, -1.259, -2.67], [-1.259, -1.259, -1.78], [-3.777, -8.812, -1.78], [-3.777, -6.294, -1.78], [-3.777, -1.259, -1.78], [-6.294, -8.812, -1.78], [-6.294, -6.294, -1.78], [-1.259, -3.777, -1.78], [-3.777, -3.777, -1.78], [-3.777, -10.071, -0.89], [-3.777, -7.553, -0.89], [-3.777, -5.036, -0.89], [-3.777, 0.0, -0.89], [-6.294, -7.553, -0.89], [-6.294, -5.036, -0.89], [-1.259, -2.518, -0.89], [-3.777, -2.518, -0.89], [-5.036, -2.518, 0.0], [-2.518, -10.071, 0.0], [-2.518, -7.553, 0.0], [-2.518, -2.518, 0.0], [-5.036, -10.071, 0.0], [-5.036, -7.553, 0.0], [-5.036, -5.036, 0.0], [-2.518, -5.036, 0.0], [-5.036, -1.259, 0.89], [-2.518, -8.812, 0.89], [-2.518, -6.294, 0.89], [-2.518, -1.259, 0.89], [-5.036, -8.812, 0.89], [-5.036, -6.294, 0.89], [-5.036, -3.777, 0.89], [-2.518, -3.777, 0.89], [-3.777, -3.777, 1.78], [-3.777, -1.259, 1.78], [-6.294, -8.812, 1.78], [-1.259, -3.777, 1.78], [-1.259, -1.259, 1.78], [-3.777, -8.812, 1.78], [-3.777, -6.294, 1.78], [-6.294, -6.294, 1.78], [-3.777, -2.518, 2.67], [-6.294, -10.071, 2.67], [-6.294, -7.553, 2.67], [-1.259, -2.518, 2.67], [-3.777, -10.071, 2.67], [-3.777, -7.553, 2.67], [-3.777, -5.036, 2.67], [-1.259, -5.036, 2.67], [-2.518, -5.036, 3.561], [-2.518, -2.518, 3.561], [-5.036, -10.071, 3.561], [-5.036, -5.036, 3.561], [-5.036, -2.518, 3.561], [-2.518, -10.071, 3.561], [-2.518, -7.553, 3.561], [-5.036, -7.553, 3.561], [-2.52, -8.812, 4.454], [-5.033, -8.812, 4.454], [-2.515, -6.295, 4.454], [-5.036, -6.295, 4.452], [-2.52, -1.258, 4.452], [-2.519, -3.777, 4.453], [-5.04, -1.259, 4.45], [-5.039, -3.776, 4.449], [-3.776, -6.298, 5.34], [-6.294, -8.811, 5.341], [-3.777, -8.812, 5.348], [-3.782, -1.256, 5.336], [-3.782, -3.78, 5.336], [-1.261, -1.256, 5.34], [-6.292, -6.296, 5.346], [-1.259, -3.779, 5.341], [-3.779, -10.073, 6.24], [-3.774, -5.039, 6.23], [-3.772, -7.552, 6.24], [-6.296, -10.069, 6.232], [-6.292, -7.555, 6.24], [-6.296, -5.036, 6.237], [-3.782, -2.518, 6.223], [-1.264, -2.516, 6.227], [-2.527, -0.001, 7.125], [-2.514, -7.553, 7.132], [-5.031, -7.555, 7.129], [-2.525, -5.037, 7.124], [-7.547, -10.069, 7.125], [-5.028, -5.038, 7.12], [-2.532, -2.52, 7.113], [-5.033, -2.518, 7.115], [-5.012, -8.82, 8.025], [-5.049, -6.3, 8.021], [-2.529, -8.808, 8.027], [-2.495, -6.287, 8.024], [-2.508, -1.266, 8.011], [-2.506, -3.774, 8.012], [-5.049, -1.258, 8.018], [-5.049, -3.779, 8.013], [-3.778, -8.848, 8.839], [-6.296, -6.256, 8.837], [-1.261, -3.779, 8.796], [-1.263, -1.265, 8.799], [-6.279, -8.773, 8.891], [-3.764, -6.334, 8.884], [-3.772, -1.244, 8.892], [-3.774, -3.79, 8.887], [-3.688, -7.704, 10.547], [-6.207, -7.395, 10.541], [-3.804, -2.52, 10.571], [-6.302, -10.016, 10.552], [-3.807, -5.092, 10.542], [-1.336, -3.843, 10.783], [-1.33, -1.221, 10.786], [-2.264, -5.426, 12.64], [-4.756, -9.684, 12.65], [-2.286, -8.364, 12.747], [-4.822, -6.759, 12.754], [-4.794, -1.086, 12.81], [-4.81, -3.965, 12.813], [-2.29, -2.52, 12.861], [-6.467, -6.852, 14.871], [-3.889, -5.426, 14.927], [-1.429, -3.994, 14.9], [-6.407, -9.695, 14.92], [-3.942, -8.279, 14.878], [-3.949, -2.522, 15.003], [-1.419, -1.057, 14.886], [-4.822, -6.822, 17.007], [-2.258, -5.411, 17.095], [-4.775, -3.991, 17.05], [-4.784, -9.734, 17.088], [-2.317, -8.292, 17.022], [-2.26, -2.51, 17.058], [-4.776, -1.053, 17.062], [-6.444, -6.886, 19.201], [-3.923, -5.43, 19.205], [-1.408, -3.948, 19.214], [-6.384, -9.719, 19.241], [-3.918, -8.274, 19.176], [-3.927, -2.527, 19.168], [-1.363, -1.118, 19.256], [-4.767, -6.881, 21.377], [-2.236, -5.417, 21.26], [-4.756, -3.945, 21.363], [-4.76, -9.73, 21.385], [-2.294, -8.316, 21.343], [-2.296, -2.513, 21.336], [-4.753, -1.087, 21.393]]}}], "run_times": ["structure search with the learned potential PET-MAD, 3 runs (208 to 254 atoms): 1,491 to 1,663 s each on 16 vCPUs (AMD EPYC).", "r²SCAN relaxation in our DFT code, 2 runs (216 to 254 atoms): 647 to 1,081 s each on 16 vCPUs (AMD EPYC).", "r²SCAN single point in our DFT code, 2 runs (216 to 254 atoms): 983 to 1,972 s each on 16 vCPUs (AMD EPYC)."]}